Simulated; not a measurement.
{"formula": "KMnCl2F", "space_group": "P4/mmm", "property": "orbital make-up of the electronic states", "method": {"name": "r²SCAN+U (U = 1.7 eV on Mn), with Löwdin's projections of the states", "program": "our DFT code", "known_error": "In our tests on eleven compounds of Cr to Ni, VASP's U, which acts on other orbitals than our DFT code's, gave the d states 1 to 9 points more of the valence edge, in one made the lowest empty state another band's, and moved the d states' centre up by up to 0.4 eV and the anion's p down by up to 0.6 in the five where those were compared, while another choice of orbitals often changes a share by 10 to 60% of itself."}, "notes": ["Our DFT code projects the states on free atoms' orbitals, made orthogonal by Löwdin's method, and our own script averages over energy, so counts and shares are approximate.", "A shell's centre is the mean energy of the middle 80% of its filled states, over all its element's atoms, and its marks are the means around their 10% and 90% points. Its count includes its share of the bonds, so a formally empty shell has one too.", "What a shell has below the lowest energy that is counted, as in the 2s bands of N, O and F, is left out, so its count can be short.", "Energies are from the valence-band top, and states are counted down to −12 eV, or −17 for K 3p. A shell may have gaps between its marks, so its centre is a mean and needn't be a level. Weight in a distant band can pull a mark far out, and the centre too.", "The U lowers the filled states of the shell that it acts on and raises the empty ones, so these figures depend on its size.", "The shares of the highest filled and the lowest empty state are means over any states that are degenerate with them. Those within 0.3 eV can differ, since a flatter band nearby can outweigh that state.", "The rest of the states lies in shells that aren't named, such as most elements' outer s, or in no orbital, as between the atoms. At the lowest empty state it is so large that the named shells are a poor description. Most metals' empty p shells aren't projected on, so their neighbours' counts and shares take in part of that weight.", "The remaining notes are on the crystal's structure and ground state.", "In our tests on five chlorides and bromides, the gap in r²SCAN with a U was up to 1.5 eV too narrow. We have tested no fluoride, whose gap may be several eV too narrow.", "r²SCAN+U can choose the wrong magnetic order, or give one to a crystal that really has none."], "structure": {"cell": {"a": 5.158, "c": 4.075}, "sites": [["K", "1a", 0, 0, 0], ["Mn", "1d", 0.5, 0.5, 0.5], ["Cl", "2e", 0, 0.5, 0.5], ["F", "1c", 0.5, 0.5, 0]], "relaxed_in": "r²SCAN+U (U = 1.7 eV on Mn)", "starting_structure": "a calculated one, made by putting other elements into a structure from the Materials Project or the Crystallography Open Database and relaxing it with the learned potential PET-OMat"}, "values": {"filled_shells": {"K 3p": {"electrons_per_atom": 6.0, "centre_eV": -12.24, "lower_mark_eV": -12.3, "upper_mark_eV": -12.2}, "Mn 3d": {"electrons_per_atom": 5.2, "centre_eV": -2.17, "lower_mark_eV": -4.1, "upper_mark_eV": -0.3}, "Cl 3p": {"electrons_per_atom": 5.7, "centre_eV": -2.18, "lower_mark_eV": -3.9, "upper_mark_eV": -1.1}, "F 2p": {"electrons_per_atom": 5.8, "centre_eV": -3.53, "lower_mark_eV": -5.2, "upper_mark_eV": -1.6}}, "shares_within_0.3_eV_of_the_valence_band_top_percent": {"Mn 3d": 61, "Cl 3p": 18, "F 2p": 17, "the rest": 3}, "shares_within_0.3_eV_of_the_conduction_band_bottom_percent": {"Mn 3d": 72, "Cl 3p": 2, "the rest": 27}, "shares_of_the_highest_filled_state_percent": {"Mn 3d": 58, "F 2p": 20, "Cl 3p": 19, "the rest": 3}, "shares_of_the_lowest_empty_state_percent": {"Mn 3d": 2, "F 2p": 1, "the rest": 97}}, "ground_state": {"method": "r²SCAN+U", "program": "our DFT code", "energy_above_hull_meV_per_atom": 11, "magnetic_order": "antiferromagnetic"}, "notes_on_the_results": {"notes": ["The highest energy at which K 3p holds most of the states is −12.10 eV, and the next band begins 6.35 eV above that."]}, "run_times": {"this_property": ["Our DFT code, r²SCAN+U single point with density of states (10 atoms, 5×5×5 k-mesh, 11×11×11 k-mesh for the density of states, spin-polarised): 12 s on 16 vCPUs (AMD EPYC)."]}}